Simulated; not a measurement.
{"series": "A radical breaks one of a surface atom's bonds (the etchant: Cl; the surface: Si₀.₅Ge₀.₅(100)-(2×1), with one Cl on each dimer atom; the site: 5; the atom's end groups: Cl; the atom's bonds to the solid: 3; the atom that the radical attacks: the reacting one; the kind of bond: one to the solid)", "what_changes": "the bond", "about": "These values are gathered from the members' own records, and the series may have further members that aren't given here. A pair of members is compared in the methods that have both. The methods disagree on it if two put it in opposite orders, each by more than any stated margin, and it's otherwise too close to tell if one is within that margin. Signs are counted likewise. A percentage is null where the mean size is within the margin. Agreement between methods doesn't show that they're right.", "quantities": [{"quantity": "the adsorption energy, in eV", "methods_and_checks": [{"for": ["to *Ge (a back bond)"], "about": "Plane-wave PAW DFT on slabs in the DFT code, with no zero-point terms. A learned potential proposed the structures, r²SCAN+rVV10 converged them, and any other method is a single point on those. For five abstractions of H from silanes and germane by H or Br atoms in the gas, whose measured activation energies are 0.03 to 0.22 eV, r²SCAN+rVV10 and HSE06-D3(BJ) gave no barrier, and CCSD(T) on r²SCAN+rVV10's paths was 67% too low, so all missed our mark. The highest step of one atom's removal didn't predict the measured activation energies of eight whole etches of Si and SiO₂, and missed our mark. Three of those, all by halogens or their atoms, had a stage for which no path to a stable product was found, and the other five were off by 0.8 eV on average (about 80%). RPBE has no dispersion term, so can put a state that dispersion binds, as it does a large adsorbed molecule, far too high. The methods' agreement is therefore also counted without it."}, {"for": ["to *Si (a back bond)"], "about": "Plane-wave PAW DFT on slabs in the DFT code, with no zero-point terms. A learned potential proposed the structures, r²SCAN+rVV10 converged them, and any other method is a single point on those. For five abstractions of H from silanes and germane by H or Br atoms in the gas, whose measured activation energies are 0.03 to 0.22 eV, r²SCAN+rVV10 and HSE06-D3(BJ) gave no barrier, and CCSD(T) on r²SCAN+rVV10's paths was 67% too low, so all missed our mark. The highest step of one atom's removal didn't predict the measured activation energies of eight whole etches of Si and SiO₂, and missed our mark. Three of those, all by halogens or their atoms, had a stage for which no path to a stable product was found, and the other five were off by 0.8 eV on average (about 80%). RPBE has no dispersion term, so can put a state that dispersion binds, as it does a large adsorbed molecule, far too high. The methods' agreement is therefore also counted without it. A value “on a cluster” is a hybrid's on the slab, corrected to the named method on a cluster that is cut from it, and so isn't independent of that hybrid's."}], "members": [{"member": "to *Ge (a back bond)", "note": "Its own record lists a doubt. One of its states has partly filled levels, and so no true spin state.", "r²SCAN+rVV10": -0.32, "HSE06-D3(BJ)": -0.24, "rev-vdW-DF2": -0.44, "RPBE": -0.12}, {"member": "to *Si (a back bond)", "note": "Its own record lists a doubt.", "r²SCAN+rVV10": -0.3, "HSE06-D3(BJ)": -0.22, "rev-vdW-DF2": -0.42, "RPBE": -0.12, "ωB97M-V on a cluster": -0.2}], "agreement": {"margin": 0.03, "all methods but RPBE and ωB97M-V on a cluster": {"on_each_member's_sign": {"agree": 2, "disagree": 0}, "on_each_pair's_order": {"agree": 0, "disagree": 0, "too_close_to_tell": 1}}, "all methods": {"on_each_member's_sign": {"agree": 2, "disagree": 0}, "on_each_pair's_order": {"agree": 0, "disagree": 0, "too_close_to_tell": 1}}, "HSE06-D3(BJ) against r²SCAN+rVV10": {"on_each_member's_sign": {"agree": 2, "disagree": 0}, "on_each_pair's_order": {"agree": 0, "disagree": 0, "too_close_to_tell": 1}, "mean_difference": 0.08, "mean_absolute_difference_as_percent_of_the_mean_size": 25.8, "mean_absolute_difference_in_changes_between_members_as_percent_of_their_mean_size": null}, "rev-vdW-DF2 against r²SCAN+rVV10": {"on_each_member's_sign": {"agree": 2, "disagree": 0}, "on_each_pair's_order": {"agree": 0, "disagree": 0, "too_close_to_tell": 1}, "mean_difference": -0.12, "mean_absolute_difference_as_percent_of_the_mean_size": 38.7, "mean_absolute_difference_in_changes_between_members_as_percent_of_their_mean_size": null}, "RPBE against r²SCAN+rVV10": {"on_each_member's_sign": {"agree": 2, "disagree": 0}, "on_each_pair's_order": {"agree": 0, "disagree": 0, "too_close_to_tell": 1}, "mean_difference": 0.19, "mean_absolute_difference_as_percent_of_the_mean_size": 61.3, "mean_absolute_difference_in_changes_between_members_as_percent_of_their_mean_size": null}}}, {"quantity": "the reaction energy, in eV", "methods_and_checks": [{"for": ["to *Ge (a back bond)"], "about": "Plane-wave PAW DFT on slabs in the DFT code, with no zero-point terms. A learned potential proposed the structures, r²SCAN+rVV10 converged them, and any other method is a single point on those. For five abstractions of H from silanes and germane by H or Br atoms in the gas, whose measured activation energies are 0.03 to 0.22 eV, r²SCAN+rVV10 and HSE06-D3(BJ) gave no barrier, and CCSD(T) on r²SCAN+rVV10's paths was 67% too low, so all missed our mark. The highest step of one atom's removal didn't predict the measured activation energies of eight whole etches of Si and SiO₂, and missed our mark. Three of those, all by halogens or their atoms, had a stage for which no path to a stable product was found, and the other five were off by 0.8 eV on average (about 80%). RPBE has no dispersion term, so can put a state that dispersion binds, as it does a large adsorbed molecule, far too high. The methods' agreement is therefore also counted without it."}, {"for": ["to *Si (a back bond)"], "about": "Plane-wave PAW DFT on slabs in the DFT code, with no zero-point terms. A learned potential proposed the structures, r²SCAN+rVV10 converged them, and any other method is a single point on those. For five abstractions of H from silanes and germane by H or Br atoms in the gas, whose measured activation energies are 0.03 to 0.22 eV, r²SCAN+rVV10 and HSE06-D3(BJ) gave no barrier, and CCSD(T) on r²SCAN+rVV10's paths was 67% too low, so all missed our mark. The highest step of one atom's removal didn't predict the measured activation energies of eight whole etches of Si and SiO₂, and missed our mark. Three of those, all by halogens or their atoms, had a stage for which no path to a stable product was found, and the other five were off by 0.8 eV on average (about 80%). RPBE has no dispersion term, so can put a state that dispersion binds, as it does a large adsorbed molecule, far too high. The methods' agreement is therefore also counted without it. A value “on a cluster” is a hybrid's on the slab, corrected to the named method on a cluster that is cut from it, and so isn't independent of that hybrid's."}], "members": [{"member": "to *Ge (a back bond)", "note": "Its own record lists a doubt. One of its states has partly filled levels, and so no true spin state.", "r²SCAN+rVV10": -1.31, "HSE06-D3(BJ)": -1.18, "rev-vdW-DF2": -1.39, "RPBE": -0.64}, {"member": "to *Si (a back bond)", "note": "Its own record lists a doubt.", "r²SCAN+rVV10": -1.29, "HSE06-D3(BJ)": -1.21, "rev-vdW-DF2": -1.33, "RPBE": -0.6, "ωB97M-V on a cluster": -1.11}], "agreement": {"margin": 0.03, "all methods but RPBE and ωB97M-V on a cluster": {"on_each_member's_sign": {"agree": 2, "disagree": 0}, "on_each_pair's_order": {"agree": 0, "disagree": 0, "too_close_to_tell": 1}}, "all methods": {"on_each_member's_sign": {"agree": 2, "disagree": 0}, "on_each_pair's_order": {"agree": 0, "disagree": 0, "too_close_to_tell": 1}}, "HSE06-D3(BJ) against r²SCAN+rVV10": {"on_each_member's_sign": {"agree": 2, "disagree": 0}, "on_each_pair's_order": {"agree": 0, "disagree": 0, "too_close_to_tell": 1}, "mean_difference": 0.105, "mean_absolute_difference_as_percent_of_the_mean_size": 8.1, "mean_absolute_difference_in_changes_between_members_as_percent_of_their_mean_size": null}, "rev-vdW-DF2 against r²SCAN+rVV10": {"on_each_member's_sign": {"agree": 2, "disagree": 0}, "on_each_pair's_order": {"agree": 0, "disagree": 0, "too_close_to_tell": 1}, "mean_difference": -0.06, "mean_absolute_difference_as_percent_of_the_mean_size": 4.6, "mean_absolute_difference_in_changes_between_members_as_percent_of_their_mean_size": null}, "RPBE against r²SCAN+rVV10": {"on_each_member's_sign": {"agree": 2, "disagree": 0}, "on_each_pair's_order": {"agree": 0, "disagree": 0, "too_close_to_tell": 1}, "mean_difference": 0.68, "mean_absolute_difference_as_percent_of_the_mean_size": 52.3, "mean_absolute_difference_in_changes_between_members_as_percent_of_their_mean_size": null}}}]}